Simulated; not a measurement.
{"formula": "BaSr2In2", "space_group": "P4/mbm", "property": "Bader charges", "method": {"name": "r²SCAN, with Bader's analysis of the density", "program": "our DFT code", "known_error": "In our tests on over 100 crystals, our DFT code's and VASP's mean charges of an element differed by 0.01 e in the median, and by about 0.3 e at most, in perchlorates, where our DFT code's match a calculation with all the electrons."}, "notes": ["A Bader charge is not an oxidation state: in a salt it's usually smaller, and in an alloy it also counts how the atoms share the space.", "Our own script averages the atoms' charges, and gives any maximum of the density on a bond between two like atoms of a non-metal or metalloid to those atoms.", "Electrons between the atoms, as in an electride, count as an atom's unless the density has a maximum there."], "caution": "The crystal's structure or ground state is in some doubt; see the notes after the results.", "structure": {"cell": {"a": 9.883, "c": 3.818}, "sites": [["Ba", "2a", 0, 0, 0], ["Sr", "4g", 0.129, 0.629, 0], ["In", "4h", 0.3305, 0.8305, 0.5]], "relaxed_in": "r²SCAN", "starting_structure": "a calculated one from the Alexandria database"}, "values": {"mean_charges_e": {"Ba": 1.02, "Sr": 1.2, "In": -1.71}, "mean_basin_volumes_Å3": {"Ba": 35.1, "Sr": 22.9, "In": 52.8}}, "ground_state": {"method": "r²SCAN", "program": "our DFT code", "energy_above_hull_meV_per_atom": 57, "magnetic_order": "ferromagnetic", "kind_of_order_is_decided_in_this_method": false}, "notes_on_the_results": {"notes": ["The remaining notes are on the crystal's structure and ground state.", "The magnetic order is undecided, since the lowest states are too close to rank with confidence. DFT often gives a metal weak moments that the real one lacks, so this one's may not be real."]}, "run_times": {"this_property": ["Our DFT code, r²SCAN single point with Bader charges (10 atoms, 252 k-points, spin-polarised): 51 s on 16 vCPUs (AMD EPYC)."]}}